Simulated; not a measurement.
{"formula": "BiSnBS4", "space_group": "P2_1", "property": "large polarons", "method": {"name": "r²SCAN+rVV10, by Fröhlich's model and Feynman's solution of it, from the band masses, the Born charges and the vibrations at Γ, with the response to a field in r²SCAN", "program": "dft", "known_error": "In our tests on six simple semiconductors and halides, the electrons' coupling lay within 20% of the value that follows from measurements in five (listed by Devreese, arXiv:cond-mat/0004497) and was half of it in CuCl (whose measured phonon we took from memory), and holes, edges of d or f bands and compounds of Pb, Bi or Po weren't tested."}, "notes": ["Spin–orbit coupling is left out. Where an edge is made of the levels of Bi or Sn, other than s levels, it can change that carrier's mass severalfold, and the other values change with the mass.", "Masses are in electron masses, at the polar phonons' energy from each band edge, and α is the Fröhlich coupling. The model leaves out short-range forces, which can trap a carrier whatever its α.", "Here k is in the reciprocal vectors of the cell that is given.", "The remaining notes are on the crystal's structure and ground state.", "Without spin–orbit coupling, the gap in r²SCAN+rVV10 of a compound of Pb, Bi or Po can be far wider than the real one, as it is in PbTe and Bi₂Te₃.", "With spin–orbit coupling a gap in r²SCAN+rVV10 is usually too narrow, so it needn't be nearer the real one than the gap without."], "structure": {"cell": {"a": 5.979, "b": 6.267, "c": 9.124, "beta": 107.63}, "sites": [["Bi", "2a", 0.1919, 0, 0.355], ["Sn", "2a", 0.2301, 0.0724, 0.9426], ["B", "2a", 0.3468, 0.4963, 0.3032], ["S", "2a", 0.0651, 0.4929, 0.3398], ["S", "2a", 0.0967, 0.4801, 0.9218], ["S", "2a", 0.4931, 0.251, 0.2826], ["S", "2a", 0.5035, 0.7403, 0.2988]], "relaxed_in": "r²SCAN+rVV10", "starting_structure": "a guess, made by putting other elements into another crystal's structure, and relaxing or resizing it with learned potentials"}, "values": {"electron_frohlich_coupling": 1.67, "electron_polaron_binding_meV": 34, "electron_polaron_mass_m_e": 0.71, "hole_frohlich_coupling": 3.14, "hole_polaron_binding_meV": 67, "hole_polaron_mass_m_e": 3.1, "mean_longitudinal_polar_phonon_meV": 20}, "ground_state": {"method": "r²SCAN+rVV10", "program": "dft", "energy_above_hull_meV_per_atom": 0, "magnetic_order": "none"}, "notes_on_the_results": {"notes": ["ε∞ is 7.68 and ε₀ is 26.8, and 1/ε∞ − 1/ε₀, as a mean over directions, is 0.0863. The longitudinal polar modes that screen most lie between 10 and 37 meV. One mean stands for them only roughly.", "Electrons, at a point near k = (0.13, 0, −0.2): the conductivity mass is 0.51, and α uses ⟨√m⟩² = 0.51. Summed over the polar modes, α is 1.67, and with a mean phonon of 20 meV the length √(ħ/2mω) is 19.2 Å. The polaron is bound by 34.5 meV, and its mass is 0.71.", "Holes, at a point near k = (0.49, 0, −0.39): the conductivity mass is 1.4, and α uses ⟨√m⟩² = 1.7. Summed over the polar modes, α is 3.14, and with a mean phonon of 20 meV the length √(ħ/2mω) is 10.4 Å. The polaron is bound by 66.6 meV, and its mass is 3.1. With the band's anisotropy, the coupling adds to the polaron's mass, to first order, as α = 3.92 would in a round band. By direction and band, the masses run from about 0.64 to 5.1 or more, so one mass stands for them only roughly.", "Each band within 0.12 eV of an edge is calculated out to 0.4 Å⁻¹ from it, and interpolated smoothly between the calculated directions. The conductivity mass is from the carriers' mean squared speed in those bands, by Boltzmann's weights. Their kT is set to two fifths of the phonons' energy, so that a parabolic band's current would be carried at that energy.", "For the coupling and the range of masses, a band is taken as a parabola in each direction, which understates α and the polaron's mass where it flattens further out. Where it doesn't reach the phonons' energy, the parabola is fitted where it comes nearest to that, and is rough. In the coupling, a split-off band counts by its Boltzmann factor at 300 K, or is left out if it's over 0.04 eV away and flat in some direction. A polaron's mass is the conductivity mass times the factor that Feynman's whole solution gives for the ellipsoid that best fits its band."]}, "run_times": {"this_property": ["r²SCAN+rVV10 finite-difference Γ-point phonons with their ground state (14 atoms, 60 k-points): 4.4 min on 16 vCPUs (Intel Xeon).", "r²SCAN DFPT permittivity and Born charges with their ground state (14 atoms, 60 k-points, further k-points of its own for the field's response): 46 s on 16 vCPUs (AMD EPYC).", "r²SCAN+rVV10 single point with band energies, 2 runs (14 atoms, 30 k-points, bands at 196 k-points): 29 to 32 s each on 16 vCPUs (AMD EPYC).", "r²SCAN+rVV10 single point with band energies, 2 runs (14 atoms, 30 k-points): 13 s (bands at 15 k-points) and 18 s (bands at 10 k-points) on 4 vCPUs (AMD EPYC).", "Together these used 1.7 vCPU-hours."]}}